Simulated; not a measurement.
{"formula": "SrCeGe2O7", "space_group": "C2", "property": "effective masses", "method": {"name": "r²SCAN without spin–orbit coupling or phonons, as the bare bands' conductivity masses, averaged over each edge's carriers at 300 K", "program": "The DFT code and BoltzTraP2 26.3.1"}, "notes": ["A carrier's mass is the harmonic mean over directions.", "The distance to the next band is the least at one k-point, among the states within 0.1 eV of the edge.", "Values are capped at 50 mₑ. A heavier mass is only rough, and the interpolation's noise can make it far too light.", "Coordinates of k are in the reciprocal axes of the conventional cell.", "The remaining notes are on the crystal's structure and ground state.", "The gap in r²SCAN is typically 20 to 30% too narrow, by our tests."], "caution": "Some of these results are doubtful; see the notes after them.", "values": {"electron_mass_mₑ": "over 50", "electron_masses_by_direction_mₑ": {"at 2° from c": "over 50", "at 2° from the normal to the bc plane": "over 50", "along b": "over 50"}, "electron_density_of_states_mass_mₑ": "over 50", "conduction_bottom_at": "zone-boundary point k = (0, 1, 0.5)", "distance_to_the_next_conduction_band_eV": 0.15, "hole_mass_mₑ": 6.5, "hole_masses_by_direction_mₑ": {"along b": 5.9, "along [10−1]": 6.2, "at 22° from [101]": 7.6}, "hole_density_of_states_mass_mₑ": 9.6, "effective_density_of_valence_states_at_300_K_per_cm3": 7.5e+20, "valence_top_at": "zone-boundary point k = (0, 0, 0.5)", "distance_to_the_next_valence_band_eV": 0.03}, "structure": {"cell": {"a": 7.353, "b": 9.342, "c": 4.942, "beta": 100.55}, "sites": [["Sr", "2a", 0, 0, 0], ["Ce", "2a", 0, 0.602, 0], ["Ge", "4c", 0.2153, 0.2823, 0.4233], ["O", "2b", 0, 0.2222, 0.5], ["O", "4c", 0.124, 0.7887, 0.2714], ["O", "4c", 0.1979, 0.4415, 0.2347], ["O", "4c", 0.2319, 0.6392, 0.7789]], "relaxed_in": "r²SCAN", "starting_structure": "a calculated one from the Alexandria database"}, "ground_state": {"method": "r²SCAN", "program": "dft", "energy_above_hull_meV_per_atom": 41, "magnetic_order": "none"}, "notes_on_the_results": {"notes": ["The conduction band comes within 0.02 eV of its bottom at the zone-boundary point k = (0, 0, 0.5) too.", "Electrons, whose edge lies at the zone-boundary point k = (0, 1, 0.5): 360 mₑ at 2° from c, 3400 at 2° from the normal to the bc plane and 27000 along b, with a harmonic mean of 960. Their band comes within 0.02 eV of that edge at the zone-boundary point k = (0, 0, 0.5), where the gap counts as direct. Their density-of-states mass, with all bands and valleys, is 51 mₑ. At the edge's own wavevector, the next band lies 0.21 eV higher. Among the states within 0.1 eV of the edge, that vertical distance falls to about 0.15 eV.", "The conduction band may be cerium's 4f, which r²SCAN misplaces."], "on_the_method": {"known_error": "We have no test on bands as narrow as its electrons' and holes', whose masses depend strongly on the functional, and whose real carriers often hop as small polarons."}}, "run_times": {"this_property": ["r²SCAN single point with band energies, 3 runs (11 atoms, 60 k-points): from 10 s (bands at 43 k-points) to 21 s (bands at 97 k-points) on 4 vCPUs, summing to 44 s.", "r²SCAN single point with band energies, 3 runs (11 atoms, 60 k-points): from 31 s (bands at 306 k-points) to 62 s (bands at 320 k-points) on 16 vCPUs, summing to 2.2 min.", "BoltzTraP2, band interpolation and Boltzmann transport (11 atoms, 11 bands, 406 irreducible k-points): 8 s on 4 vCPUs (AMD EPYC).", "Together these used 39 vCPU-minutes."]}}